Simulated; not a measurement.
{"formula": "NbVTe4", "space_group": "P2/m", "property": "altermagnetism and spin splitting", "method": {"name": "r²SCAN+rVV10", "program": "dft", "known_error": "Its classing of a given order agreed with a second analysis for all 137 antiferromagnets in our tests, so it is as sure as the calculated order and structure."}, "notes": ["These values belong to the calculated collinear order, which may well not be the real one, and another order would have others.", "The values leave out spin–orbit coupling.", "The remaining notes are on the crystal's structure and ground state.", "r²SCAN+rVV10 can give a metal moments that are too large, or that the real one lacks, and can choose the wrong order."], "caution": "The crystal's structure or ground state is in some doubt; see the notes after the results.", "structure": {"cell": {"a": 6.394, "b": 7.294, "c": 8.26, "beta": 121.65}, "sites": [["Nb", "1a", 0, 0, 0], ["Nb", "1b", 0, 0.5, 0], ["V", "2j", 0.5, 0.2706, 0], ["Te", "2m", 0.4934, 0, 0.7599], ["Te", "2n", 0.4911, 0.5, 0.7408], ["Te", "4o", 0.0025, 0.251, 0.7452]], "relaxed_in": "r²SCAN+rVV10", "starting_structure": "a calculated one from the Alexandria database"}, "values": {"is_altermagnet": false, "largest_spin_moment_within_a_sphere_μB": 1.77}, "ground_state": {"method": "r²SCAN+rVV10", "program": "dft", "energy_above_hull_meV_per_atom": 62, "magnetic_order": "antiferromagnetic", "kind_of_order_is_decided_in_this_method": false}, "notes_on_the_results": {"notes": ["In the calculated order, spins are parallel out to 3.35 Å, and opposed in all of the V–V pairs at 3.95 Å. The real crystal's pattern can be another.", "It isn't an altermagnet, since a translation takes one spin's atoms to the other's, which makes the two spins' bands the same at every k-point. None of the orders that were searched is one.", "The remaining notes are on the crystal's structure and ground state.", "The crystal's relaxation began in space group P2/m with 6 atoms in the primitive cell, and didn't keep that symmetry.", "The magnetic order is undecided, since the lowest states are too close to rank with confidence.", "The pattern of the opposed spins is in doubt, since the order that was lowest in rougher runs seems to lack a change of structure by which the ground state gained.", "Against the structure on which the magnetic orders were first compared, the lowest one's relaxation shifts atoms by up to 0.15 Å."]}}